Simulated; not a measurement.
{"formula": "LiAgMnCl4", "space_group": "Imma", "property": "band gap", "method": {"name": "HSE06, without phonons or spin–orbit coupling", "program": "dft"}, "notes": ["Whether the gap is direct is judged in the zone of the magnetic cell, which is twice as large as the crystal's primitive cell and folds its bands.", "Excitations within a partly filled d shell can absorb light far below this gap.", "The remaining notes are on the crystal's structure and ground state.", "r²SCAN+U can choose the wrong magnetic order, or give one to a crystal that really has none."], "structure": {"cell": {"a": 7.488, "b": 7.722, "c": 10.839}, "sites": [["Li", "4c", 0.25, 0.25, 0.25], ["Ag", "4e", 0, 0.25, 0.6477], ["Mn", "4a", 0, 0, 0], ["Cl", "8h", 0, 0.0288, 0.2306], ["Cl", "8i", 0.23, 0.25, 0.0041]], "relaxed_in": "r²SCAN+U (U = 1.7 eV on Mn)", "starting_structure": "a calculated one from the Alexandria database"}, "values": {"band_gap_eV": 4.37, "gap_type": "indirect", "least_direct_gap_eV": 4.57, "sizes_of_the_largest_moments_within_atomic_spheres_μB": {"Mn": 4.5}}, "ground_state": {"method": "r²SCAN+U", "program": "dft", "energy_above_hull_meV_per_atom": 10, "band_gap_eV": 3.49, "magnetic_order": "antiferromagnetic"}, "notes_on_the_results": {"on_the_method": {"known_error": "We have no test on such salts of divalent manganese, and in our tests on ten ionic halides without moments, to which it gave 4 to 6 eV, HSE06 was 1.1 to 2.6 eV narrower than the measured band gap."}}, "run_times": {"this_property": ["HSE06 single point with band energies (28 atoms, 8 k-points, bands at 4 k-points, spin-polarised): 79 s on 16 vCPUs (Intel Xeon)."]}}